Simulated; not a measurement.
{"formula": "BN", "space_group": "P6_3/mmc", "property": "point defect", "of": {"defect": "interstitial Ti"}, "method": {"name": "r²SCAN+rVV10 supercell at one k-point, searched from several starting structures in PBEsol, corrected for its size, and set against HSE06's band edges, with the energies of the states that are stable or nearly so from a larger supercell of 200 atoms", "program": "VASP 6.6.1, with our DFT code for the band edges and the permittivity, and pydefect 0.10.1 for the correction", "known_error": "Twenty-nine levels of Ti to Cu, nearly all in tetrahedral semiconductors, were 0.2 eV from measured ones on average, but both in gaps of over 3.5 eV were 0.8 too high; formation energies were 0.5 eV off for Schottky and Frenkel pairs, nearly all in halides, and a like calculation of neutral oxygen vacancies was 0.8 eV off; those tests had no larger supercell."}, "notes": ["Charges from +4 to −2 were calculated, in a supercell of 96 atoms whose images lie 9.9 Å apart. There, at one mean-value k-point, away from Γ, VASP relaxed 15 defect structures with PBEsol, and then, with r²SCAN+rVV10, the best at each charge that the defect held. A relaxation stops, often at its first step in the second functional, once it is predicted to gain under 4 meV more in the first or 8 meV in the second, and that gain is counted. One that runs out of steps may have up to 50 meV left. The size correction (after Kumagai and Oba) uses a static permittivity of 3.2 to 6.3 by axis.", "Where Ti has a partly filled d or f shell, its levels are less sure, since r²SCAN misplaces such a shell.", "N₂ is taken as no richer than at 1000 K and 1 bar, and all else is at 0 K.", "The remaining notes are on the crystal's structure and ground state.", "The gap in r²SCAN+rVV10 is typically 20 to 30% too narrow, by our tests."], "caution": "Some of these results are doubtful; see the notes after them.", "values": {"host_band_gap_eV": 5.52, "stable_charges": [2, 1, 0, -1], "transition_levels": [{"charges": "+2/+1", "above_valence_band_eV": 1.45, "below_conduction_band_eV": 4.07}, {"charges": "+1/0", "above_valence_band_eV": 3.86, "below_conduction_band_eV": 1.66}, {"charges": "0/-1", "above_valence_band_eV": 4.71, "below_conduction_band_eV": 0.8}], "formation_energy_with_fermi_level_at_valence_band_top_eV": {"+3": 0.7, "+2": 0.28, "+1": 1.73, "0": 5.59, "-1": 10.3, "-2": 16.74}, "formation_energy_with_fermi_level_in_mid_gap_eV": 4.49, "growth_for_these_energies": {"favours_the_defect": "most", "chemical_potentials_from_elements_at_0_K_eV": {"Ti": -1.95}, "in_equilibrium_with": ["solid TiB₂ from the Materials Project", "solid TiN from the Materials Project"]}, "unpaired_electrons": {"+2": 2, "+1": 3, "0": 2, "-1": 1}, "capture_of_a_carrier": {"charge_before": 0, "captures": "hole", "zero_phonon_line_eV": 3.86, "relaxation_energy_eV": 0.49, "mean_phonon_energy_meV": 106, "huang_rhys_factor": 4.6, "classical_barrier_to_nonradiative_capture_eV": 5.88, "emission_peak_if_radiative_eV": 3.38, "emission_width_at_300_K_eV": 0.54}}, "structure": {"cell": {"a": 2.501, "c": 6.526}, "sites": [["B", "2c", "1/3", "2/3", 0.25], ["N", "2d", "1/3", "2/3", 0.75]], "relaxed_in": "r²SCAN+rVV10", "starting_structure": "a measured one from the Crystallography Open Database"}, "ground_state": {"method": "r²SCAN+rVV10", "program": "our DFT code", "energy_above_hull_meV_per_atom": 0, "magnetic_order": "none"}, "notes_on_the_results": {"notes": ["Aligned by the mean electrostatic potential, HSE06's valence-band top lies 0.54 eV below r²SCAN+rVV10's, and its conduction-band bottom 0.23 eV above r²SCAN+rVV10's, whose gap is 4.76 eV with the supercell's settings. Unless it is said below, a deep level stays put while those edges move, so its depth changes by that edge's shift.", "With r²SCAN+rVV10, VASP also relaxed the states that are stable or nearly so in a larger supercell, of 200 atoms whose images lie 12.5 Å apart, and corrected them likewise. That changed their energies by −0.01 eV at +2, −0.03 eV at +1, −0.05 eV at 0 and −0.13 eV at −1. The results include those changes, while the structures, the relaxation that follows a capture and any other state's energy are the first cell's. Counting from the valence-band top, the first cell alone gave (+2/+1) at 1.47 eV; (+1/0) at 3.88 eV; (0/−1) at 4.79 eV.", "At a charge of +2, with two unpaired electrons and 88% of the atoms' spin on one Ti, it has 6 N at 2.29 Å and 6 B at 2.41 Å. At a charge of +1, with three unpaired electrons and 83% of the atoms' spin on one Ti, it has 6 N at 2.34 Å and 6 B at 2.40 Å. At a charge of 0, with two unpaired electrons and 82% of the atoms' spin on one Ti, it has 6 B at 2.28 to 2.38 Å and 6 N at 2.33 Å. At a charge of −1, with one unpaired electron and 86% of the atoms' spin on one Ti, it has 6 B at 2.28 Å and 6 N at 2.33 Å.", "From its element at 0 K, whatever else that would form, it costs 1.95 eV less.", "At a charge of 0 the defect can capture a hole from the valence-band top, which frees 3.86 eV. The atoms then move, by 1.3 amu^½ Å in mass-weighted distance, and give 0.49 eV to phonons, so the emission peaks at 3.38 eV. Of that relaxation, 0.13 eV is the correction for the cell's size, mostly for the ions' polarisation beyond it. The motion and its forces are only those within the cell. By the forces that set off that motion, the phonons' mean energy is 106 meV, and so the Huang–Rhys factor is 4.6. That makes the band 0.53 eV wide at half its height in the cold, and 0.54 eV at 300 K. The two states' parabolas cross 5.9 eV up, which is the classical barrier to capture without light. Any error in HSE06's gap passes into these energies. Stiff modes rule the phonons' mean energy, so the Huang–Rhys factor is a lower bound. This isn't the light of a transition within Ti's own d or f shells, which wasn't calculated. In our tests in GaN, this method's emission peaks were 0.15 to 0.9 eV too low.", "With the Fermi level at the valence-band top, the formation energy is 2.56 eV at a charge of +4. By these runs that charge is never stable, and in a larger cell the defect may not keep it.", "The size correction reaches 4.1 eV in the first supercell, so the energy at a charge of +3 and +2 is less sure. Each charge's spin was chosen at a k-point that splits degenerate levels, and in PBEsol unless another came close there, so a higher one may be the true one. Only its likeliest places were calculated, so a lower one may have been missed. Only the nearest neighbours are listed, so longer bonds may be left out. HSE06 often makes so wide a gap too narrow, by a few tenths of an eV or, in the widest, by over 2 eV, so levels may lie further from one edge or both than is given, and one just inside the true gap may be missed. The edges' error also passes into the formation energies of charged states, and of those with a shallow or localised carrier.", "The functionals r²SCAN+rVV10 and HSE06 agree that this defect can turn positive (a donor level) or negative (an acceptor level), and that it is stable at a charge of +2, +1, 0 and −1. A level counts here however deep it is, and needn't dope the crystal. Of the levels that can be compared, (+2/+1) differs most: r²SCAN+rVV10 and HSE06 put it 26% and 29% of the way up their gaps, and differ by 3% of the gap. These results aren't independent: the hybrid starts from r²SCAN+rVV10's structures and spins and tries no other charge, and r²SCAN+rVV10 takes HSE06's band edges. The defect wasn't calculated in DD-RSH-CAM.", "Across a series of dopants between the atoms in this crystal, r²SCAN+rVV10, HSE06 and DD-RSH-CAM agree on the trend of the levels that all three give as values. Among 7 dopants, 41 pairs of those levels have the same charges and lie at least 5% of the gap apart in some functional, and all three put 41 of these pairs in the same order. That leaves out any level that one of them doesn't settle, on which they may agree less. On whether a dopant can turn positive, negative, both or neither anywhere in the gap, they agree for 7 of the 7 whose stable charges all three give."]}, "run_times": {"this_property": ["Our DFT code, r²SCAN single point, 2 runs (4 atoms): 3 s (324 k-points) and 7 s (1,350 k-points) on 4 vCPUs.", "Our DFT code, r²SCAN single point with band energies, 4 runs (4 atoms): from 2 s (720 k-points, bands at 4 k-points) to 4 s (324 k-points, bands at 140 k-points) on 4 vCPUs, summing to 12 s.", "Our DFT code, HSE06 single point with band energies (4 atoms, 192 k-points, bands at 6 k-points): 12 s on 16 vCPUs (AMD EPYC).", "Our DFT code, r²SCAN DFPT Γ-point phonons, permittivity and Born charges with their ground state (4 atoms, 324 k-points, further k-points of its own for the field's response): 8 s on 4 vCPUs (Intel Xeon 6975P-C).", "pydefect, finite-size charge corrections, 24 runs: 2 to 4 s each on 4 vCPUs (AMD EPYC), summing to 70 s.", "Its runs, timed or not, include those on the perfect crystal, and any on an element, but not those behind its hull of competing phases."]}}